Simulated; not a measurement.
{"formula": "BaBiSbO6", "space_group": "P-31c", "property": "point defect", "of": {"defect": "W on Sb's site"}, "method": {"name": "r²SCAN supercell at one k-point, searched from several starting structures in PBEsol, relaxed in VASP, given its energies by single points in our DFT code, corrected for its size, and set against HSE06's band edges", "program": "VASP 6.6.1 for the supercells' structures, with our DFT code for their energies, our DFT code for the band edges and the permittivity, and pydefect 0.10.1 for the correction", "known_error": "Twenty donors' levels were 0.15 eV from measured ones on average, but the seven deeper than 0.1 eV were 0.4 off and the worst 1.4; formation energies were 0.5 eV off for Schottky and Frenkel pairs, nearly all in halides, and a like calculation of neutral oxygen vacancies was 0.8 eV off. All those tests but the oxygen vacancies' had VASP's energies for the supercells, and not our DFT code's. The cells weren't relaxed again in our DFT code, which would usually change the energies only slightly."}, "notes": ["Charges from +1 to −1 were calculated, in a supercell of 54 atoms whose images lie 9.5 Å apart. There, at one mean-value k-point, away from Γ, VASP relaxed ten defect structures with PBEsol, and then, with r²SCAN, the best at each charge that the defect held. A relaxation stops, often at its first step in the second functional, once it is predicted to gain under 4 meV more in the first or 8 meV in the second, and that gain is counted. One that runs out of steps may have up to 50 meV left. The size correction (after Kumagai and Oba) uses a static permittivity of 8.1 to 11.6 by axis.", "Where W has a partly filled d or f shell, its levels are less sure, since r²SCAN misplaces such a shell.", "Each charge's spin was chosen at a k-point that splits degenerate levels, and in PBEsol unless another came close there, so a higher one may be the true one. Only the nearest neighbours are listed, so longer bonds may be left out. In such a compound of Bi, HSE06's gap may be too wide as well as too narrow, and the levels' depths err with it. The edges' error also passes into the formation energies of charged states, and of those with a shallow or localised carrier.", "Spin–orbit coupling is left out, though it is strong in the 5d shell of W, so any level or spin that involves that shell is less sure.", "The remaining notes are on the crystal's structure and ground state.", "The gap in r²SCAN is typically 20 to 30% too narrow, by our tests."], "caution": "Some of these results are doubtful; see the notes after them.", "values": {"host_band_gap_eV": 3.36, "stable_charges": null, "transition_levels": [{"charges": "+1/0", "above_valence_band_eV": null, "below_conduction_band_eV": null}], "formation_energy_with_fermi_level_at_valence_band_top_eV": {"+1": -1.04, "0": null}, "formation_energy_with_fermi_level_in_mid_gap_eV": 0.64, "growth_for_these_energies": {"chemical_potentials_from_elements_at_0_K_eV": {"W": -10.13, "Sb": -5.63}, "in_equilibrium_with": ["solid BaBi₂O₆ (structure by analogy)", "solid BaSb₂O₆ from the Materials Project", "solid Bi₄O₇ from the Materials Project", "solid Ba₂Bi₂O₇ (structure by analogy)", "solid BaWO₄ from the Materials Project"]}}, "structure": {"cell": {"a": 5.469, "c": 11.574}, "sites": [["Ba", "2b", 0, 0, 0], ["Bi", "2c", "1/3", "2/3", 0.25], ["Sb", "2d", "2/3", "1/3", 0.25], ["O", "12i", 0.0149, 0.39, 0.6507]], "relaxed_in": "r²SCAN", "starting_structure": "a calculated one from the Alexandria database"}, "ground_state": {"method": "r²SCAN", "program": "our DFT code", "energy_above_hull_meV_per_atom": 3, "magnetic_order": "none"}, "notes_on_the_results": {"notes": ["Aligned by the mean electrostatic potential, HSE06's valence-band top lies 0.77 eV below r²SCAN's, and its conduction-band bottom 0.26 eV above r²SCAN's, whose gap is 2.32 eV with the supercell's settings. These values leave out spin–orbit coupling, which widens the ground state's gap by 0.03 eV. Unless it is said below, a deep level stays put while those edges move, so its depth changes by that edge's shift.", "The formation energies and levels are from single points in our DFT code with r²SCAN, at the same k-point, on the structures that VASP relaxed: the perfect cell's and the defect's at charges of +1, 0 and −1. The elements' energies are our DFT code's too, as the chemical potentials are. The structures, the spins, the orbitals that decide which states count and the trapped electron's binding are VASP's. So are r²SCAN's own gap and band edges above.", "The level (+1/0) isn't settled: at a charge of 0, the search for a trapped electron found only one that has at most a quarter of its orbital on any one atom, and whose depth this method can't give. Such a carrier can still be a small polaron that one atom shares with its neighbours. By r²SCAN or r²SCAN+rVV10, with the self-interaction taken out, most that we examined had over two thirds of their orbital on seven atoms.", "At a charge of +1, it has 6 O at 1.93 Å, where Sb had 6 O at 2.00 Å. At a charge of −1, it has 6 O at 1.83 to 2.03 Å, where Sb had 6 O at 2.00 Å.", "By these energies the crystal can't form from O₂ at 1000 K and 1 bar (−1.10 eV for O), so, of the growths that its competing phases allow, the one that needs the least of that gas is taken, whether or not it is the best. These energies put the crystal 3 meV per atom above its competing phases of other formulas, which is within the functional's error, so it is taken as level with them, which narrows the chemical potentials' range or fixes them.", "These further numbers aren't settled. A state at a charge of 0 isn't counted, since a carrier might trap itself more deeply. If it is counted, then by r²SCAN's own states, at +1, 0 and −1, (+1/0) lies 0.66 eV below the conduction-band bottom, and (0/−1) lies 0.58 eV below the conduction-band bottom. At a charge of 0 the search for a trapped electron found one that is bound by 1.27 eV, but only 22% of it lies on its leading atom. The distortion that traps the electron costs 0.94 eV, so that its light would peak at 1.14 eV.", "At a charge of −1, but for the move of the conduction-band bottom to HSE06's, electrons are bound hardly more deeply than in the perfect crystal, if at all, and may lie on the host. So that charge isn't counted. Whether a charge more negative than 0 is stable isn't known, since that turns on an energy that this method can't give.", "These numbers aren't settled, and are only for information. The charges that came out stable are +1 and −1. With the Fermi level at the valence-band top, the formation energy came out at 2.25 eV or less at a charge of 0 and 4.44 eV at −1. A bound isn't a run's energy, but that of the next charge with a weakly bound carrier added. Counted from the valence-band top, the runs put the level (+1/−1) at 2.74 eV.", "With the Fermi level less than 1.04 eV above the valence-band top its energy is below zero, so it would form until it had pushed the Fermi level back."]}, "run_times": {"this_property": ["Our DFT code, r²SCAN single point (18 atoms, 48 k-points): 9 s on 4 vCPUs (AMD EPYC).", "Our DFT code, HSE06 single point with band energies (18 atoms, 48 k-points, bands at 1 k-point): 61 s on 16 vCPUs (AMD EPYC).", "Our DFT code, r²SCAN single point with band energies (18 atoms, 75 k-points, bands at 4 k-points): 12 s on 4 vCPUs (AMD EPYC).", "Our DFT code, r²SCAN DFPT Γ-point phonons, permittivity and Born charges with their ground state (18 atoms, 75 k-points, further k-points of its own for the field's response): 55 s on 16 vCPUs (AMD EPYC).", "pydefect, finite-size charge corrections, 16 runs: 2 to 4 s each on 4 vCPUs (AMD EPYC), summing to 49 s.", "Our DFT code, r²SCAN single point, 4 runs (54 atoms, 1 k-point): from 21 s (charged cell) to 41 s (spin-polarised) on 4 vCPUs (Intel Xeon), summing to 1.8 min.", "Its runs, timed or not, include those on the perfect crystal, and any on an element, but not those behind its hull of competing phases."]}}